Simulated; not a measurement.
{"formula": "SrSnSiS4", "space_group": "P2_1/m", "property": "Seebeck coefficient against doping and temperature", "of": {"carriers": "electrons"}, "method": {"name": "Boltzmann equation at a constant relaxation time, on HSE06's bands with spin–orbit coupling, as our own script fitted them to its levels and r²SCAN's", "program": "The DFT code and BoltzTraP2 26.3.1", "known_error": "In our only tests with gaps over 1 eV in r²SCAN, on three oxides and TiCoSb, whose gaps reach 2.2 eV, it fell short of all 14 measured coefficients, typically by a third. Our checks add no k-points between the lines that a note describes, so a value can occasionally be off by several times what they show, above all where many bands cross near an edge, as in a supercell."}, "notes": ["Each mass is that of one parabolic band with as many electrons and the same conductivity or Seebeck coefficient.", "While one sign of carrier conducts, the coefficient depends on how the relaxation time changes with energy, and not on its length. The second set of values has scattering in proportion to the density of states, which in doped crystals missed measurements by more, nearly always falling short, and sometimes had the wrong sign.", "The highest power factor is sought among the dopings of 10¹⁷ to 10²¹ per cm³ that give the coefficient the carriers' own sign, and leave the Fermi level within 0.5 eV of the gap.", "Doping only moves the Fermi level in the static crystal's bands, which is crude at 10²¹ per cm³. Phonon drag and polarons are left out, and whether the crystal can be so doped or so heated isn't calculated.", "The remaining notes are on the crystal's structure and ground state.", "The gap in r²SCAN is typically 20 to 30% too narrow, by our tests."], "caution": "Some of these results are doubtful; see the notes after them.", "values": {"net_doping_per_cm3": [1e+18, 1e+19, 1e+20, 1e+21], "seebeck_coefficient_microvolt_per_K": {"300 K": [-585, -387, -191, -29], "600 K": [-644, -446, -247, -57], "900 K": [-675, -477, -278, -83]}, "seebeck_coefficient_with_scattering_by_density_of_states_microvolt_per_K": {"300 K": [-568, -371, -184, -18], "600 K": [-635, -437, -240, -41], "900 K": [-663, -465, -266, -63]}, "seebeck_coefficient_by_axis_microvolt_per_K": {"best conducting": {"300 K": [-582, -384, -189, -32], "600 K": [-643, -445, -246, -65], "900 K": [-678, -480, -281, -94]}, "second": {"300 K": [-599, -400, -203, -22], "600 K": [-650, -451, -251, -38], "900 K": [-669, -470, -270, -51]}, "third": {"300 K": [null, null, null, null], "600 K": [null, null, null, null], "900 K": [null, null, null, -171]}}, "conductivity_over_relaxation_time_1e18_per_ohm_m_s": {"300 K": [0.03, 0.3, 3.0, 28], "600 K": [0.03, 0.3, 3.0, 26], "900 K": [0.028, 0.28, 2.8, 24]}, "conductivity_over_relaxation_time_by_axis_1e18_per_ohm_m_s": {"best conducting": {"300 K": [0.063, 0.63, 6.3, 56], "600 K": [0.061, 0.61, 6.0, 54], "900 K": [0.058, 0.58, 5.8, 52]}, "second": {"300 K": [0.025, 0.25, 2.6, 27], "600 K": [0.026, 0.26, 2.7, 23], "900 K": [0.025, 0.25, 2.5, 20]}, "third": {"300 K": [null, null, null, null], "600 K": [null, null, null, null], "900 K": [null, null, null, 1.3]}}, "fermi_level_above_the_conduction_band_bottom_eV": {"300 K": [-0.11, -0.05, 0.02, 0.21], "600 K": [-0.28, -0.16, -0.03, 0.21], "900 K": [-0.45, -0.27, -0.08, 0.2]}, "conductivity_mass_in_electron_masses": {"300 K": [0.93, 0.93, 0.93, 1.0], "600 K": [0.95, 0.95, 0.95, 1.1], "900 K": [0.99, 1.0, 1.0, 1.2]}, "seebeck_mass_in_electron_masses": {"300 K": [2.0, 2.0, 1.9, 0.97], "600 K": [1.6, 1.6, 1.5, 0.97], "900 K": [1.4, 1.4, 1.3, 0.97]}, "highest_power_factor_over_relaxation_time_1e10_W_per_m_K2_s": {"300 K": 11, "600 K": 21, "900 K": 28}, "doping_at_that_power_factor_per_cm3": {"300 K": 1e+20, "600 K": 2e+20, "900 K": 3e+20}, "seebeck_coefficient_at_that_power_factor_microvolt_per_K": {"300 K": -163, "600 K": -174, "900 K": -178}, "gap_of_these_bands_eV": 2.72}, "structure": {"cell": {"a": 6.546, "b": 6.534, "c": 8.404, "beta": 107.64}, "sites": [["Sr", "2e", 0.2242, 0.25, 0.0427], ["Sn", "2e", 0.2343, 0.25, 0.5496], ["Si", "2e", 0.7807, 0.25, 0.2152], ["S", "2e", 0.5725, 0.25, 0.3601], ["S", "2e", 0.6455, 0.25, 0.9542], ["S", "4f", -0.0033, -0.0004, 0.7177]], "relaxed_in": "r²SCAN", "starting_structure": "a calculated one from the Alexandria database"}, "ground_state": {"method": "r²SCAN", "program": "dft", "energy_above_hull_meV_per_atom": 44, "magnetic_order": "none"}, "notes_on_the_results": {"notes": ["The bands are r²SCAN's, corrected by a fit to HSE06's own levels at 38 k-points. Near the edges the fit misses a point that is left out of it by about 4 meV, on average.", "The bands have a gap of 2.72 eV, against a gap of 2.28 eV in r²SCAN with spin–orbit coupling.", "Within 0.3 eV of their bottom, the conduction bands have minima at Γ (one valley) and at the zone-boundary point k = (0.5, 0, −0.5) (one valley, 0.01 eV higher). Here k is in the reciprocal axes of the conventional cell. Valleys with a barrier of under 15 meV between them count as one. Where two bands cross, the interpolation can make the crossing look like a valley.", "The sums count the calculated bands' states within 1.2 eV of the band edges, with BoltzTraP2's limit on the Fermi function's argument (fd._FD_XMAX) set to 60. For the second set, our script finds the mean squared velocity at each energy in bins of 0.005 meV, on up to eight randomly shifted k-meshes.", "BoltzTraP2 interpolated the bands from 4,146 k-points that symmetry leaves distinct, and misses further points near the edges by about 1 meV. The crystal's lattice planes lie up to 8.0 Å apart, so each k-point near a band edge was put on a line of 16 across the zone, at right angles to those planes. As a check, the sums were repeated with lines of half as many, and with a Fourier series that is smoother from one line to the next, each time with other random shifts. That changes the given tables of Seebeck coefficients and conductivities by 5% or less, with a coefficient's size taken as at least 86 μV/K and at most 500. Any that it changes by over 5%, or doesn't give, is null, as is an axis's coefficient wherever its conductivity is. So is any mass or power factor that rests on one, or itself changes by over 10%, or whose best doping isn't settled. The values along an axis are null wherever it conducts under 2% as well as the best, since the fit's errors of a few meV can exceed the bands' own dispersion along it.", "The values without an axis are for grains of all orientations side by side. In so low a symmetry the axes are the conductivity's principal ones, which are found anew at each doping and temperature. It can conduct under 5% as well along the third as it does at best, so the coefficient there is of little use."]}, "run_times": {"this_property": ["r²SCAN+SOC single point with band energies, 9 runs (14 atoms, 30 k-points): from 13 s (bands at 6 k-points) to 78 s (bands at 106 k-points) on 16 vCPUs (Intel Xeon), summing to 5.7 min.", "Gaussian-process model of a hybrid's correction to the bands, 3 runs: 4 s each on 4 vCPUs (AMD EPYC), summing to 12 s.", "HSE06+SOC single point with band energies, 2 runs (14 atoms, 12 k-points, light settings): 3.2 min (bands at 14 k-points) and 3.8 min (bands at 18 k-points) on 16 vCPUs (Intel Xeon).", "r²SCAN+SOC single point with band energies, 28 runs (14 atoms, 30 k-points): from 92 s to 4.5 min (both of those: bands at 131 k-points) on 16 vCPUs (Intel Xeon), summing to 59 min.", "BoltzTraP2, band interpolation and Boltzmann transport (14 atoms, 12 bands, 4,146 irreducible k-points): 3.7 min on 16 vCPUs (AMD EPYC).", "BoltzTraP2, band interpolation and Boltzmann transport, 2 runs (14 atoms, 12 bands): 96 s (2,082 irreducible k-points) and 2.4 min (4,146 irreducible k-points) on 4 vCPUs.", "BoltzTraP2, band interpolation and search for valleys (14 atoms, 12 bands, 473 irreducible k-points): 16 s on 4 vCPUs (Intel Xeon).", "Together these used 20 vCPU-hours."]}}